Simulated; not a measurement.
{"formula": "LaMg2Rh2", "space_group": "I4/mmm", "property": "optical response and colour of a metal", "method": {"name": "r²SCAN", "program": "dft", "known_error": "In our tests on 21 metals, its reflectance near 633 nm missed the measured one by 4 percentage points in the median, but by 19 to 28 in copper, TiN and AuAl₂, and in an earlier test by 38 in VN."}, "notes": ["The spectrum is that of independent particles, without local fields or spin–orbit coupling. The free electrons' damping isn't calculated, but taken as 0.1 eV. The transitions between bands are smeared by 0.1 eV, and their lifetimes, which would smooth peaks and dips, are left out.", "A reflectance is a flat surface's at normal incidence, and the colour is that of its mirror reflection in daylight. They and ε are means over polarisations. The film is free-standing and has that mean ε, and the sunlight is AM1.5G. The sphere is far smaller than the wavelength, and a value for a range is a mean over photon energy. The dip is the lowest clear local minimum from 390 to 750 nm, and its place is only rough.", "r²SCAN misplaces the f levels of La, so the transitions from or to them are unreliable.", "The lowest plasmon is taken as the first energy at which ε₁ rises through zero with an ε₂ under 2, or under 5 if that zero is sharp. The strongest peak of energy loss can lie far higher. Over 8 eV ε₁ often grazes zero, so the plasmon can be many eV wide, and another zero could have counted. Its energy hasn't been tested against measurement."], "structure": {"cell": {"a": 4.151, "c": 11.855}, "sites": [["La", "2a", 0, 0, 0], ["Mg", "4d", 0, 0.5, 0.25], ["Rh", "4e", 0, 0, 0.3927]], "relaxed_in": "r²SCAN", "starting_structure": "a calculated one from the Alexandria database"}, "values": {"unscreened_plasma_energy_of_free_electrons_eV": 4.18, "least_unscreened_plasma_energy_over_polarisations_eV": 3.59, "polarisation_of_plasmon_and_onset": "along c", "lowest_plasmon_eV": 9.75, "interband_onset_eV": null, "reflectance_percent": {"450 nm": 56, "550 nm": 54, "633 nm": 56, "650 nm": 56}, "permittivity_at_633_nm": {"ε1": -1.2, "ε2": 21}, "dip_in_reflectance": {"wavelength_nm": 480, "reflectance_percent": 53}, "interband_ε2": {"0.5 eV": 47, "0.75 eV": 28, "1 eV": 28, "1.25 eV": 29, "1.5 eV": 27, "2 eV": 21, "3 eV": 16, "5 eV": 4.3}, "plasmonic_quality_−ε1/ε2_at_633_nm": 0.06, "colour_CIELAB": {"L*": 79, "a*": 2, "b*": -2, "C*": 3}, "sunlight_absorbed_by_an_opaque_piece_percent": 41, "daylight_through_a_10_nm_film_percent": 23, "width_of_hyperbolic_range_eV": 0.0, "absorption_of_a_small_sphere_in_water_um2_per_um3": {"400 to 700 nm": 14, "700 to 1350 nm": 5.0}, "mean_interband_ε2_from_800_to_2500_nm": 30}, "ground_state": {"method": "r²SCAN", "program": "dft", "energy_above_hull_meV_per_atom": 57, "magnetic_order": "none"}, "notes_on_the_results": {"notes": ["The free electrons' plasma energy is 4.18 eV (3.6 across c and 5.2 along c). The plasmon is given for light polarised along c, where the crystal conducts best. That polarisation's ε₁ first rises through zero at 2.53 eV, but with an ε₂ of 16 that is too damped to count as a plasmon. The lowest zero that is sharp, or has little loss, is the plasmon at 9.75 eV.", "For light polarised along c, the ε₂ of the transitions between bands is already over 1 at 0.3 eV, the lowest energy that is looked at, so no onset is given. A clear window, in which it stays under 1 just above the plasmon, is looked for only where the plasmon lies under 5 eV.", "At 633 nm, depending on the polarisation, it reflects 57% across c and 53% along c, a contrast of 4 points.", "The absorption of a small sphere of it in water has no strong, clear peak between 0.5 and 5 eV, but rises to 119 μm² per μm³ by 5 eV. The sphere's plasmon needs ε₁ near −3.5 and a small ε₂.", "From 0.71 eV to 1.82 eV, ε₁ is negative for one polarisation and positive for another, and that is the widest of several such stretches. But to count as hyperbolic it has to be larger in size than ε₂ in both, and no such range is 0.05 eV wide. Within that stretch it comes nearest at 0.96 eV, where ε is 13 + 31i across c and −21 + 26i along c.", "The remaining notes are on the crystal's structure and ground state.", "Another structure of this formula, one from Alexandria in space group P4/mbm, lies 11 meV per atom below the crystal."]}, "run_times": {"this_property": ["r²SCAN single point with independent-particle optics (5 atoms, 576 k-points, 87 bands, k·p interpolation between the k-points): 78 s on 4 vCPUs (Intel Xeon)."]}}